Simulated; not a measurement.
{"formula": "Pd5Au6", "space_group": "Cmmm", "property": "plasma frequency and Fermi velocity", "method": {"name": "r²SCAN", "program": "The DFT code and BoltzTraP2 26.3.1", "known_error": "In our tests on 28 metals, its plasma frequencies missed the measured ones by 13% in the median and were mostly too high, most of all in the magnets Fe and FeSn, at 1.7 and 2.6 times the measured."}, "notes": ["BoltzTraP2 interpolated the bands from 9255 irreducible k-points. The sums over the Fermi surface are at 300 K, without spin–orbit coupling. The plasma frequency is Drude's, unscreened. All electrons are taken to have one mean free path λ, which isn't calculated. Correlations that make electrons heavier are left out."], "structure": {"cell": {"a": 4.474, "b": 13.413, "c": 6.298}, "sites": [["Pd", "2a", 0, 0, 0], ["Pd", "4i", 0, 0.3327, 0], ["Pd", "4j", 0, 0.3286, 0.5], ["Au", "4l", 0, 0.5, 0.2663], ["Au", "8n", 0, 0.159, 0.2576]], "relaxed_in": "r²SCAN", "starting_structure": "a calculated one from the Alexandria database"}, "values": {"plasma_frequency_eV": 4.74, "rms_fermi_velocity_1e5_m_per_s": 5.13, "resistivity_times_mean_free_path_1e-16_ohm_m2": 13.3, "lowest_plasma_frequency_eV": 4.48, "highest_plasma_frequency_eV": 4.94, "resistivity_times_mean_free_path_along_best_axis_1e-16_ohm_m2": 12.8, "resistivity_times_mean_free_path_along_worst_axis_1e-16_ohm_m2": 13.7}, "ground_state": {"method": "r²SCAN", "program": "dft", "energy_above_hull_meV_per_atom": 97, "magnetic_order": "none"}, "notes_on_the_results": {"notes": ["The plasma frequency is 4.94 eV along b, 4.79 along c and 4.48 along a, with a root mean square of 4.74. On their own k-mesh, these sums have 0.56 states per eV and atom at the Fermi level.", "The resistivity times λ is 12.8 × 10⁻¹⁶ Ω m² along b, 13.5 along a and 13.7 along c, with a harmonic mean of 13.3."]}, "run_times": {"this_property": ["r²SCAN single point with band energies, 27 runs (11 atoms, 216 k-points): from 11 s (bands at 83 k-points) to 77 s (bands at 676 k-points) on 16 vCPUs, summing to 14 min.", "BoltzTraP2, band interpolation and Boltzmann transport, 4 runs (11 atoms, 8 bands): from 9 s (83 irreducible k-points) to 14 s (1,222 irreducible k-points) on 4 vCPUs (Intel Xeon), summing to 44 s.", "BoltzTraP2, band interpolation and Boltzmann transport, 2 runs (11 atoms, 8 bands): 42 s (3,381 irreducible k-points) and 4.9 min (9,255 irreducible k-points) on 32 vCPUs.", "Together these used 6.8 vCPU-hours."]}}